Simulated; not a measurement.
{"material": "P6₃/mmc Ru(10-10) on P6₃/mmc AuSn(10-10)", "family": "joints between two conductors", "design": {"substrate": "AuSn", "film": "Ru", "fit": 1}, "method": "One abrupt interface between two stoichiometric slabs in vacuum, at 0 K, with the film strained to the substrate. Indices are on the axes of each space group's standard setting. Each crystal was relaxed beforehand in r²SCAN+rVV10 in VASP. The learned potential PET-MAD ranked its faces and endings, and with D3 chose the arrangement, and but for magnetic metals and some other magnets set the film's thinning and inner displacements and each slab's far face, which DFT holds as they are. r²SCAN+rVV10 in our DFT code (PAW, 480 eV, dipole correction) relaxed up to 6 Å on each side of the interface, and the same atoms of each slab alone, for up to three pairs of endings. The values are those of the pair with the highest work of separation less the cost of its two cuts, which is the potential's less what the bare slabs gain in DFT.", "check_against_measurements": {"summary": "The works were compared with published values for 30 pairs. The 6 pairs of solid elements, whose values rest on estimated surface energies, were 0.27 J/m² off (root mean square), but the 24 of a metal on a carbide, nitride or boride, mostly measured as liquid drops and then raised by 28% (the median by which the solid metals' calculated surface energies exceed their liquids' measured surface tensions), were 1.3 J/m² too high on average, and their differences hardly beat predicting none (1.15 against 1.26 J/m²). The work functions of 41 faces, nearly all of elements, were 0.31 eV off, and 0.11 eV too low on average. Works between other compounds, and the distance, are unchecked. About a fifth of the library was added after this comparison: most of its magnets, ordered alloys and semimetals, every crystal of over 24 atoms, and those with Pr, Nd or a noble gas.", "properties": {"work of separation": {"bar": "missed, with an error in a change of 1.18 J/m², against a bar of 0.45 and 1.44 for predicting no change", "least_change_taken_as_resolved": "1.45 J/m²"}, "contact potential": {"bar": "missed, with an error in a change of 0.41 eV, against a bar of 0.30 and 0.82 for predicting no change", "least_change_taken_as_resolved": "0.45 eV"}}}, "warnings": ["Nothing tests how far the two crystals would react in time, or whether this interface could be grown. Other faces, endings or oxygen contents can give very different values."], "substrate": {"formula": "AuSn", "space_group": "P6_3/mmc", "lattice_lengths_A": [4.334, 4.334, 5.586], "face": "(10-10)", "cells_in_the_ending": 1, "outer_planes_before_relaxing": "Sn, Au₂ at 1.3 Å, Sn at 2.5 Å", "on_the_relaxed_bare_face": "each element's outermost atom lies at a depth of 0.0 Å for Sn and 1.2 Å for Au", "bare_work_function_eV": 4.37}, "film": {"formula": "Ru", "space_group": "P6_3/mmc", "lattice_lengths_A": [2.699, 2.699, 4.267], "face": "(10-10)", "cells_in_the_ending": 1, "outer_planes_before_relaxing": "Ru, Ru at 0.8 Å, Ru at 2.3 Å", "note": "The lattice lengths are the unstrained crystal's, and the bare levels the strained film's.", "bare_work_function_eV": 4.8}, "fit": "2 cells of Ru(10-10) on 1 of AuSn(10-10), with [0001] along [1-210], in 24.2 Å² and 36 atoms; the film is strained by +3.5% and +1.6% in the plane and −1.4% along its normal", "values": {"work_of_separation_J_per_m2": 3.16, "shortest_distance_across_A": 2.71, "contact_potential_eV": 0.43}, "standard_errors": {}, "definitions": {"work_of_separation_J_per_m2": "The energy to part the interface into two relaxed slabs, with the film still strained.", "shortest_distance_across_A": "The shortest distance between an atom of the substrate and one of the film.", "contact_potential_eV": "The film's work function less the substrate's, on the bare faces that join."}, "search": ["the learned potential PET-MAD, with D3's dispersion, relaxed 32 placings, and has a work of separation of 3.18 J/m² for this one", "AuSn ends, before relaxing and in one cell of its face, in Sn, Au₂ at 1.3 Å, Sn at 2.5 Å", "Ru ends, before relaxing and in one cell of its face, in Ru, Ru at 0.8 Å, Ru at 2.3 Å"], "other_endings": [], "bonding": "shortest distance across 2.71 Å (Ru–Sn, the film's atom first); contacts within 1.17 times their covalent radii and 0.7 Å of both atoms' shortest: Ru–Sn 16.5 per nm² at 2.71–2.75 Å, Ru–Au 16.5 per nm² at 2.94–3.03 Å", "structure": {"cell_A": [[4.334, 0.0, 0.0], [0.0, 5.586, 0.0], [0.0, 0.0, 38.4]], "symbols": "Sn Au Au Sn Sn Au Au Sn Sn Au Au Sn Sn Au Au Sn Ru Ru Ru Ru Ru Ru Ru Ru Ru Ru Ru Ru Ru Ru Ru Ru Ru Ru Ru Ru", "substrate_atoms": 16, "positions_from_the_learned_potential_A": [[0.02, 1.4, 6.89], [2.18, 5.58, 8.04], [2.19, 2.8, 8.04], [0.02, 4.19, 9.15], [2.17, 1.4, 10.53], [0.0, 0.0, 11.69], [0.0, 2.79, 11.69], [2.17, 4.19, 12.94], [0.0, 1.4, 14.19], [2.16, 5.58, 15.42], [2.17, 2.8, 15.42], [4.33, 4.19, 16.68], [2.16, 1.4, 17.9], [4.32, 0.04, 19.14], [4.32, 2.75, 19.15], [2.15, 4.19, 20.18], [2.15, 5.58, 31.51], [4.32, 4.18, 30.89], [2.16, 4.18, 29.37], [4.32, 2.79, 28.62], [2.15, 5.58, 27.04], [4.32, 4.19, 26.3], [2.15, 4.18, 24.72], [4.32, 2.77, 24.0], [2.15, 0.08, 22.51], [4.32, 4.19, 21.78], [2.15, 2.79, 31.51], [4.32, 1.39, 30.89], [2.16, 1.39, 29.37], [4.32, 5.58, 28.62], [2.15, 2.79, 27.04], [4.32, 1.39, 26.33], [2.15, 1.39, 24.78], [4.32, 0.02, 24.01], [2.15, 2.7, 22.51], [4.32, 1.4, 21.71]], "relaxed_positions_A": [[0.02, 1.4, 6.89], [2.18, 5.58, 8.04], [2.19, 2.8, 8.04], [0.02, 4.19, 9.15], [2.17, 1.4, 10.53], [0.0, 0.0, 11.69], [0.0, 2.79, 11.69], [2.17, 4.19, 12.94], [0.0, 1.4, 14.19], [2.17, 5.58, 15.44], [2.17, 2.79, 15.44], [4.33, 4.19, 16.66], [2.16, 1.4, 17.92], [4.32, 0.03, 19.15], [4.32, 2.76, 19.15], [2.16, 4.19, 20.19], [2.15, 5.58, 31.52], [4.32, 4.18, 30.9], [2.16, 4.19, 29.38], [4.32, 2.79, 28.63], [2.15, 5.58, 27.05], [4.32, 4.19, 26.31], [2.15, 4.19, 24.73], [4.32, 2.77, 24.0], [2.15, 0.06, 22.52], [4.32, 4.19, 21.82], [2.15, 2.79, 31.52], [4.32, 1.39, 30.9], [2.16, 1.39, 29.38], [4.32, 5.58, 28.63], [2.15, 2.79, 27.05], [4.32, 1.39, 26.34], [2.15, 1.39, 24.76], [4.32, 0.02, 24.0], [2.15, 2.73, 22.52], [4.32, 1.39, 21.76]], "largest_force_eV_per_A": 0.013}, "run_times": ["structure search with the learned potential PET-MAD and D3 (36 atoms): 97 s on 16 vCPUs (Intel Xeon).", "r²SCAN+rVV10 relaxation of a slab in our DFT code, 3 runs (16 to 36 atoms): 16 to 69 s each on 16 vCPUs (AMD EPYC).", "r²SCAN+rVV10 single point of a slab in our DFT code, 3 runs (16 to 36 atoms): 12 to 59 s each on 16 vCPUs (AMD EPYC)."]}